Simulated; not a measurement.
{"formula": "TaVCo2Sn2", "space_group": "Pm", "property": "relaxed structure and formation energy", "method": {"name": "r²SCAN", "program": "dft", "known_error": "On alloys and other crystals with few anions or none in our tests, it missed measured formation enthalpies by 0.05 eV per atom and volumes by 1.5% on average. Its competing phases and elements may have used any of our builds. Put on one zero, their energies agreed within 0.13 meV per atom in nine of ten, but about one magnetic run in fifty ended in another state."}, "notes": ["A learned potential took the relaxation's first steps, and DFT finished it. No distortion of lower symmetry was looked for, except any that an order of spins or orbitals brings, so the crystal may be unstable against one.", "The values with spin–orbit coupling rest on a further run, with no atom moved. All the others leave it out.", "The hull is built from a list of measured and predicted phases of these elements, in the same method. Most of those were relaxed by a learned potential and then loosely by DFT, which in a few left the potential's cell as it was.", "In our tests the cohesive energies of 22 transition metals missed by 0.4 eV per atom on average, and a compound carries its elements' errors in proportion.", "A label such as Ta1 counts that element's sites, in the structure's order.", "Our list of phases has no other structure of this formula, so none was compared.", "r²SCAN puts the magnetic metals Cr, Fe and Co too low in energy beside many of their compounds, so one that has been made can seem unstable, most of all where that element is among its competing phases. In our tests, the formation energies of CoSb, Co₂P, Zr₂Co, HfCo₂, FeGe, FeSi and Cr₃Si lay about 0.1 to 0.2 eV per atom above measured ones, but those of Pt's alloys with Cr or Fe (CrPt₃, FePt, FePt₃ and Fe₃Pt) lay about as far below.", "In an intermetallic compound, boride, carbide or silicide of a transition metal, the gap in r²SCAN can be too wide as well as too narrow."], "values": {"formation_energy_eV_per_atom": -0.161, "energy_above_hull_meV_per_atom": 15, "cohesive_energy_eV_per_atom": 4.93, "band_gap_eV": 0.93, "gap_is_direct": false, "least_direct_gap_eV": 1.06, "density_g_per_cm3": 9.76, "volume_Å3_per_atom": 16.65, "magnetic_order": "none", "formation_energy_with_spin_orbit_eV_per_atom": -0.16, "band_gap_with_spin_orbit_eV": 0.93, "least_direct_gap_with_spin_orbit_eV": 1.04, "dimensions_of_bonding": 3, "is_polar": true, "nearest_neighbours_Å": {"Co–Sn": 2.47, "V–Co": 2.49, "Ta–Co": 2.54}, "neighbours": {"Ta1, Ta2, Ta3 and Ta4": "4 Co at 2.54 to 2.56 Å and 6 Sn at 2.91 to 2.97 Å", "V1, V2, V3 and V4": "4 Co at 2.49 to 2.54 Å and 6 Sn at 2.87 to 2.94 Å", "Co1, Co6 and Co8": "1 V at 2.49 to 2.50 Å, 3 Ta at 2.54 to 2.55 Å and 4 Sn at 2.53 to 2.60 Å", "Co2, Co4 and Co5": "4 Sn at 2.51 to 2.57 Å, 2 V at 2.49 to 2.52 Å and 2 Ta at 2.54 to 2.56 Å", "Co3": "4 Sn (1 at 2.47, 1 at 2.51 and 2 at 2.53 Å), 3 V (1 at 2.51 and 2 at 2.54 Å) and 1 Ta at 2.55 Å", "Co7": "4 Sn (1 at 2.48, 1 at 2.49 and 2 at 2.50 Å) and 4 V (1 at 2.51 and 3 at 2.54 Å)", "Sn1 and Sn6": "4 Co at 2.49 to 2.57 Å, 2 Ta at 2.91 to 2.95 Å and 4 V at 2.90 to 2.93 Å", "Sn2 and Sn7": "4 Co at 2.51 to 2.60 Å, 2 V at 2.90 to 2.94 Å and 4 Ta at 2.92 to 2.95 Å", "Sn3": "4 Co (2 at 2.50 and 2 at 2.53 Å), 5 V (1 at 2.88, 2 at 2.92 and 2 at 2.93 Å) and 1 Ta at 2.96 Å", "Sn4 and Sn8": "4 Co at 2.47 to 2.56 Å, 3 V at 2.87 to 2.90 Å and 3 Ta at 2.95 to 2.96 Å", "Sn5": "4 Co (2 at 2.54 and 2 at 2.58 Å), 1 V at 2.91 Å and 5 Ta (4 at 2.93 and 1 at 2.97 Å)"}, "lowest_mixture_of_other_formulas": [{"formula": "TaCoSn", "space_group": "F-43m", "share_of_atoms": 0.5, "formation_energy_eV_per_atom": -0.248, "structure_is_by_analogy": true}, {"formula": "VCo", "space_group": "Pm-3m", "share_of_atoms": 0.333, "formation_energy_eV_per_atom": -0.155, "structure_is_from": "the Materials Project"}, {"formula": "Sn", "share_of_atoms": 0.167}], "energy_above_that_mixture_meV_per_atom": 15}, "structure": {"cell": {"a": 8.264, "b": 4.138, "c": 12.399, "beta": 109.48}, "sites": [["Ta", "1a", 0, 0, 0], ["Ta", "1a", 0.2499, 0, 0.4986], ["Ta", "1a", 0.5015, 0, 0.0013], ["Ta", "1b", 0.1244, 0.5, 0.7484], ["V", "1a", 0.7506, 0, 0.5003], ["V", "1b", 0.3761, 0.5, 0.2515], ["V", "1b", 0.6264, 0.5, 0.7505], ["V", "1b", 0.8757, 0.5, 0.25], ["Co", "1a", 0.0584, 0, 0.6222], ["Co", "1a", 0.3155, 0, 0.1282], ["Co", "1a", 0.565, 0, 0.6241], ["Co", "1a", 0.8138, 0, 0.1286], ["Co", "1b", 0.1881, 0.5, 0.3726], ["Co", "1b", 0.4403, 0.5, 0.8738], ["Co", "1b", 0.6861, 0.5, 0.3746], ["Co", "1b", 0.9342, 0.5, 0.8737], ["Sn", "1a", 0.1256, 0, 0.2498], ["Sn", "1a", 0.3798, 0, 0.7487], ["Sn", "1a", 0.6273, 0, 0.2542], ["Sn", "1a", 0.8697, 0, 0.7475], ["Sn", "1b", 0.2518, 0.5, 0.0027], ["Sn", "1b", 0.5053, 0.5, 0.5003], ["Sn", "1b", 0.7513, 0.5, 0.002], ["Sn", "1b", 0.9936, 0.5, 0.4955]], "relaxed_in": "r²SCAN", "before_relaxation": {"source": "a calculated one from the Open Quantum Materials Database", "space_group": "Pm", "cell": {"a": 8.314, "b": 4.16, "c": 12.469, "beta": 109.47}, "sites": [["Ta", "1a", 0, 0, 0], ["Ta", "1a", 0.25, 0, 0.4991], ["Ta", "1a", 0.5012, 0, 0.0013], ["Ta", "1b", 0.1246, 0.5, 0.749], ["V", "1a", 0.7503, 0, 0.4999], ["V", "1b", 0.376, 0.5, 0.2513], ["V", "1b", 0.6257, 0.5, 0.7499], ["V", "1b", 0.8754, 0.5, 0.25], ["Co", "1a", 0.059, 0, 0.6229], ["Co", "1a", 0.3153, 0, 0.1284], ["Co", "1a", 0.5644, 0, 0.6239], ["Co", "1a", 0.8137, 0, 0.1284], ["Co", "1b", 0.1879, 0.5, 0.373], ["Co", "1b", 0.4399, 0.5, 0.874], ["Co", "1b", 0.6861, 0.5, 0.3741], ["Co", "1b", 0.9345, 0.5, 0.8737], ["Sn", "1a", 0.1253, 0, 0.2501], ["Sn", "1a", 0.3803, 0, 0.749], ["Sn", "1a", 0.6273, 0, 0.254], ["Sn", "1a", 0.8689, 0, 0.7472], ["Sn", "1b", 0.2518, 0.5, 0.003], ["Sn", "1b", 0.5055, 0.5, 0.4999], ["Sn", "1b", 0.751, 0.5, 0.0016], ["Sn", "1b", 0.9931, 0.5, 0.4959]]}}, "notes_on_the_results": {"notes": ["The formation energy is relative to bcc Ta, bcc V, ferromagnetic fcc Co (lower in r²SCAN than its usual form) and grey Sn.", "No moments survive from a start with parallel spins.", "The band gap is indirect, from the zone-boundary point k = (0, 0.5, 0) to the zone-boundary point k = (0, 0.5, 0.5). At their nearest, the two edges' k-points lie 0.27 Å⁻¹ apart. The least direct gap lies at the zone-boundary point k = (0, 0.5, 0.5). Here k is in the reciprocal axes of the conventional cell."]}, "run_times": {"relaxation_and_ground_state": ["The learned potential PET-OMat, first guess at the structure, which DFT may not use (24 atoms): 11 s on 4 vCPUs (AMD EPYC).", "r²SCAN single point, 2 runs (24 atoms): 25 s (18 k-points) and 2.5 min (24 k-points, spin-polarised) on 4 vCPUs (AMD EPYC).", "r²SCAN single point (24 atoms, 120 k-points): 35 s on 16 vCPUs (AMD EPYC).", "r²SCAN relaxation (24 atoms, 24 k-points, 5 steps): 18 s on 16 vCPUs (AMD EPYC).", "r²SCAN single point with band energies, 2 runs (24 atoms, 24 k-points): 20 s (bands at 26 k-points) and 44 s (bands at 73 k-points) on 16 vCPUs (AMD EPYC).", "r²SCAN single point with band energies (24 atoms, 24 k-points, bands at 10 k-points): 48 s on 4 vCPUs (AMD EPYC).", "r²SCAN+SOC single point with band energies (24 atoms, 18 k-points, bands at 12 k-points): 55 s on 16 vCPUs (AMD EPYC).", "Together these used 61 vCPU-minutes."]}}